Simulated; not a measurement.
{"formula": "LaHg", "space_group": "Pm-3m", "property": "magnetic moments under pressure", "method": {"name": "r²SCAN, from cells of slightly less and more volume with the shape and atoms relaxed, at 0 K", "program": "dft", "known_error": "In our tests of r²SCAN on three strongly magnetic metals, the net moment's fall with pressure was within 12% of the measured one in two of them, but three times too small in YFe₂, and in 29 crystals whose d ln m/d ln V was 1 or more, another meta-GGA found no magnetic order in half, and typically differed by a factor of two in the rest."}, "notes": ["The values leave out spin–orbit coupling."], "caution": "The crystal's structure or ground state is in some doubt; see the notes after the results.", "structure": {"cell": {"a": 3.896}, "sites": [["La", "1a", 0, 0, 0], ["Hg", "1b", 0.5, 0.5, 0.5]], "relaxed_in": "r²SCAN", "starting_structure": "a measured one from the Crystallography Open Database"}, "values": {"log_moment_slope_with_log_volume": -0.27, "hydrostatic_bulk_modulus_GPa": 55.6}, "ground_state": {"method": "r²SCAN", "program": "dft", "energy_above_hull_meV_per_atom": 0, "magnetic_order": "ferromagnetic"}, "notes_on_the_results": {"notes": ["With 2% less and more volume (steps of 0.02 in ln V), and the shape and atoms relaxed, in the same magnetic order, the pressure changes by +1.16 and −1.06 GPa, which is a bulk modulus of 55.6 GPa.", "The integral of the spin density's size, which is 0.19 μB per atom, changes by +0.58% when squeezed and by −0.49% when stretched, so d ln m/d ln V is −0.27. The net moment changes by +0.002 and −0.001 μB per formula unit.", "The remaining notes are on the crystal's structure and ground state.", "DFT often gives a metal weak moments that the real one lacks, so this one's may not be real."]}, "run_times": {"this_property": ["r²SCAN relaxation in a fixed cell, 3 runs (2 atoms, 3,456 k-points, spin-polarised, 1 step): 15 s each on 4 vCPUs (Intel Xeon), summing to 45 s."]}}